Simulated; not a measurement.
{"material": "amorphous Si₅₆B₃₈Ca₆ oxide", "nominal_atomic_percent": {"B": 13.82, "Ca": 2.18, "O": 63.64, "Si": 20.36}, "how_its_cells_were_made": "The learned potential PET-MAD-S 1.6 cooled 6 melts of about 101 atoms (starting temperature 3800 to 4500 K) at 100 to 120 K/ps, with its pressure corrected to DFT's, to 45% of their starting temperature, and then to 300 K in a few ps. VASP, in r²SCAN+rVV10 without spin, then relaxed each glass's atoms and volume at 0 K. Springs kept the hot anions from pairing. So fast a quench leaves more disorder than a real glass has, and the composition may really crystallise or unmix.", "cell": "Number 6 of 6. One cell's values scatter about the glass's.", "atoms_in_the_cell": {"B": 14, "Ca": 2, "O": 65, "Si": 21}, "structure": {"method": "A learned potential's quench, last relaxed in r²SCAN+rVV10 by our DFT code.", "cubic_cell_side_angstrom": 11.236, "positions_angstrom": {"B": [[9.28, 4.01, 1.21], [0.4, 3.16, 0.83], [3.02, 1.07, 8.29], [10.19, 2.22, 7.88], [6.39, 6.08, 3.22], [7.83, 8.93, 0.98], [8.69, 5.52, 3.08], [3.47, 5.39, 6.92], [10.96, 6.53, 7.65], [7.94, 4.17, 5.98], [7.97, 3.32, 8.37], [1.39, 2.11, 2.78], [1.03, 6.33, 0.22], [4.03, 8.67, 3.43]], "Ca": [[0.44, 10.6, 2.44], [1.08, 1.09, 5.46]], "O": [[8.68, 3.66, 0.04], [6.81, 3.92, 5.29], [7.91, 4.2, 7.34], [4.95, 0.19, 0.92], [5.04, 9.13, 8.99], [9.73, 8.26, 4.71], [4.11, 9.13, 4.72], [0.88, 6.87, 8.24], [6.52, 2.22, 0.46], [8.45, 4.52, 2.19], [5.31, 10.42, 6.73], [0.53, 0.29, 10.62], [10.99, 6.83, 0.04], [7.02, 3.36, 9.34], [6.5, 10.2, 4.47], [4.77, 5.17, 6.53], [5.21, 7.23, 10.84], [9.11, 4.36, 5.29], [9.51, 9.96, 6.62], [4.17, 0.44, 8.75], [1.61, 6.59, 1.41], [3.98, 5.58, 1.29], [2.54, 1.05, 7.06], [3.65, 9.36, 0.01], [7.69, 9.29, 2.27], [3.34, 7.53, 3.14], [5.0, 2.21, 2.61], [1.64, 5.64, 10.45], [8.33, 8.99, 8.8], [11.14, 1.5, 8.51], [1.48, 2.77, 1.57], [2.97, 7.66, 9.48], [2.51, 10.78, 1.96], [8.98, 10.71, 4.03], [6.21, 4.82, 0.07], [2.51, 5.66, 5.99], [10.77, 9.49, 0.32], [7.2, 9.58, 11.18], [4.66, 9.36, 2.43], [9.12, 11.05, 10.2], [6.23, 6.63, 1.98], [9.95, 6.0, 3.22], [10.56, 2.66, 6.61], [2.38, 1.77, 9.36], [8.72, 7.9, 0.71], [0.52, 4.26, 4.98], [0.74, 6.87, 4.52], [6.71, 11.06, 8.98], [2.49, 2.08, 3.66], [10.76, 5.23, 7.22], [0.19, 10.33, 4.77], [8.99, 2.41, 8.46], [4.36, 3.23, 4.91], [4.41, 0.57, 4.62], [10.88, 8.24, 2.4], [5.34, 5.56, 3.93], [10.87, 9.6, 8.88], [7.11, 0.63, 2.47], [7.65, 6.09, 3.75], [0.36, 2.9, 10.72], [10.62, 3.85, 1.44], [3.13, 5.37, 8.24], [0.31, 1.46, 3.2], [9.98, 7.46, 7.48], [2.41, 5.12, 3.39]], "Si": [[2.92, 6.22, 2.3], [7.79, 10.18, 9.78], [7.08, 3.52, 10.94], [5.05, 10.42, 5.15], [10.63, 7.34, 3.76], [1.57, 5.48, 4.71], [4.25, 8.36, 10.16], [3.86, 10.29, 1.33], [10.63, 10.45, 10.24], [9.94, 9.85, 5.05], [5.89, 1.29, 1.6], [5.27, 10.6, 8.34], [5.31, 4.49, 5.17], [10.32, 8.03, 0.87], [4.08, 1.99, 3.91], [9.69, 8.99, 7.92], [0.87, 1.67, 9.81], [7.53, 10.54, 3.3], [10.54, 4.18, 6.03], [5.41, 6.06, 0.69], [2.16, 6.35, 9.08]]}}, "density": {"method": "The volume that VASP's r²SCAN+rVV10 gave after the learned potential's quench.", "known_error": "It was 4% from the measured density (root mean square) in 45 oxide glasses and dense films.", "g_per_cm3": 2.18}, "thermal_conductivity": {"method": "Calculated by the harmonic theory of Allen and Feldman, in r²SCAN+rVV10 without spin, by our plane-wave PAW DFT code. That relaxed the cell's atoms again at its volume, to 0.003 eV/Å, and found its force constants by perturbation theory, at 500 eV and Γ. They were interpolated to 4×4×4 wavevectors, with the long-ranged forces of the Born charges. A mode's diffusivity sums its couplings to the others by the heat flux, and we gave that sum's delta function a Gaussian's standard deviation of 1.6 meV, which is four spacings of the lower half of the modes. The modes have Bose–Einstein statistics, and the structure is frozen at every temperature. Anharmonicity, the long free paths of sound waves, any electrons' heat and a film's interfaces are left out.", "known_error": "It usually reads low, and it failed its check on films. For about 55 bulk oxide glasses at room temperature, it gave a median 0.8 of the measured value, and 0.65 to 1.1 for eight in ten. About a quarter of those were measured as diffusivities, which we multiplied by our own heat capacities. For 19 oxide and nitride films the median was 0.8 too, but that range was 0.5 to 1.6, and it predicted the changes between one laboratory's films no better than assuming none. In–Zn and In–Ga–Zn oxides read 0.45 to 0.75, and no oxide of Hf or Zr could be checked. Other temperatures are nearly unchecked, and the cold values can be much lower still, as Si₃N₄'s was at 100 K.", "at_300_k_w_per_m_k": 0.81, "along_x_y_and_z_at_300_k_w_per_m_k": [0.867, 0.613, 0.951], "by_temperature_w_per_m_k": {"100 K": 0.417, "150 K": 0.565, "200 K": 0.671, "250 K": 0.749, "300 K": 0.81, "400 K": 0.898, "500 K": 0.957, "600 K": 0.997}}, "dielectric_response": {"method": "Perturbation theory in r²SCAN+rVV10 by our DFT code, on a shifted 2×2×2 mesh, with the ions' part from the harmonic modes at Γ. One soft mode can dominate that part in a cell.", "known_error": "These weren't themselves checked against measurements. In 356 oxide cells both constants were a median 2% above those of a method in VASP, whose static constant erred by about 25% against measured oxides. That one was 1.6 to 1.8 times too high for five of nine films with much La or Zr, and only 0.4 to 0.6 of the four highest measured constants, those of Nb₂O₅, SrTa₂O₆, LaLuO₃ and a bismuth borate.", "electronic_dielectric_constant": 2.21, "static_dielectric_constant": 4.14, "mean_born_charges_e": {"B": 2.24, "Ca": 2.28, "O": -1.61, "Si": 3.26}}, "run_times": ["r²SCAN+rVV10 relaxation, perturbation theory with a field and Allen–Feldman sums in our DFT code (102 atoms): 427 s on 16 vCPUs (AMD EPYC)."]}